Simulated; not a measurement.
{"material": "amorphous SiO₂/largely crystalline HfO₂ with an oxide layer of 75% Pb and 25% Ce", "family": "dipole layers between amorphous silica and largely crystalline hafnia", "design": {"dopant": "Pb", "codopant": "Ce", "share": 25}, "added_cations_1e14_per_cm2": {"Ce": 1.81, "Pb": 5.44}, "method": "Learned potentials made this structure. NEP89 quenched the two films, and PET-MAD relaxed them, and then, with every mass set to 25 u, melted the middle of the stack at 5000 K, held it at 3200 K for 4.5 ps, cooled it to 1400 K in 9 ps and then to 100 K, and relaxed it. r²SCAN at 500 eV (PAW, Γ point, dipole correction) then relaxed it for up to 12 steps, towards 0.12 eV/Å. Atoms tagged 0 stayed where the potentials put them, and those tagged 2 moved as one body. The undoped stacks' and crystalline oxides' values were calculated beforehand in the DFT code, with the same PAW files. A threshold shift is the vacuum step of a blank, which is the same stack with a layer of HfO₂, less this stack's.", "check_against_measurements": "This method missed its check: for six elements, differences between mean shifts were 0.32 V off, where 0.25 was allowed and predicting no change gives 0.44. That supports a large change's direction, and not its size. The other quantities are unchecked. No measured shift was compared for Ce. No measured shift was compared for Pb.", "limits": "There is no silicon channel, gate metal or fixed charge, and the layer was put at the interface by hand. The potentials have no explicit long-range electrostatics. PET-MAD's energies favour large dipoles more than r²SCAN's do, so it probably exaggerates differences between layers. The slab's free faces can set its gap. The melt's height is fixed by an assumed volume for each oxide, which the added thickness mostly repeats.", "note": "This is one small glass. Its step scatters from glass to glass by 0.6 to 1.2 V, depending on the layer, so only the mean of many is a prediction. A state's shares are as the DFT code divides it among the atoms, and another division would give other shares.", "zero_of_the_shifts": "The blank only adds HfO₂ to HfO₂, which should shift nothing, yet its vacuum step lies 0.26 ± 0.05 V from that of the stack with no layer, for an unknown cause. So the zero of these shifts is unsure by about that much, and those from the blank were mostly more negative than the measured ones.", "threshold_shift_of_all_cells_V": {"mean": -0.707, "standard_error": 0.065, "cells": 122, "mean_from_the_stack_with_no_layer": -0.448}, "r2SCAN": {"vacuum_step_hafnia_less_silica_eV": -0.548, "slab_gap_eV": 1.38, "highest_filled_state_shares": {"O": 0.78, "Si": 0.0, "Hf": 0.03, "Pb": 0.17, "Ce": 0.01}, "lowest_empty_state_shares": {"O": 0.03, "Si": 0.0, "Hf": 0.0, "Pb": 0.0, "Ce": 0.96}, "threshold_shift_V": -1.142, "largest_force_left_eV_per_angstrom": 1.298, "dopants": {"Ce": {"effective_coordination_number": 4.54, "oxygen_bond_angstrom": 2.21, "share_of_its_oxygens_on_Si": 0.5, "share_of_its_oxygens_on_Hf": 0.5}, "Pb": {"effective_coordination_number": 4.02, "oxygen_bond_angstrom": 2.372, "share_of_its_oxygens_on_Si": 0.48, "share_of_its_oxygens_on_Hf": 0.61}}, "Si_O_Si_bridges": 42, "oxygens_on_one_Si": 13, "O_O_bonds": 0}, "structure_from_the_learned_potentials": {"cell_angstrom": [10.5, 10.5, 30.0], "elements": "O O O O O O O O O Si O O Si Si O Si Si Si O O O O O O O Si O O O O O Si O O O O O O O O O O Si Si Si O Si O O O Si O O O Si Si O O Si Si Si O Si O Si Si O O Si O Si Si O Hf O O O O O O O Hf Hf O O O Hf Hf O Hf O O O Hf Hf O Hf O O O Hf O O O O O O Hf O O O O Hf O O Hf O Hf Hf O O O O Hf O Hf O O O O O Hf O Hf Hf O Hf Hf O Hf O Hf O O Pb O O Pb O O Pb Pb O O O O O Pb Pb Ce Ce O", "tags": "100100010010101110101101110110001101111000110010000000101110111110110000222121121221112121122211111112121211212221111122122112111222221221222122111111111111111111", "positions_angstrom": [[2.777, 2.656, 10.303], [7.977, 2.748, 7.104], [0.426, 9.484, 7.686], [0.108, 2.788, 16.739], [2.584, 2.646, 5.976], [4.185, 0.449, 6.438], [9.515, 9.741, 5.5], [1.328, 5.648, 9.97], [2.039, 4.202, 8.003], [7.746, 1.691, 8.299], [0.352, 9.3, 12.389], [6.371, 1.012, 7.843], [2.567, 1.172, 9.718], [0.568, 9.525, 6.06], [8.46, 3.308, 12.405], [5.337, 5.172, 9.923], [1.569, 5.163, 13.247], [9.56, 9.828, 8.474], [6.11, 9.217, 10.822], [1.297, 8.131, 5.562], [8.981, 5.885, 10.345], [3.973, 0.39, 9.984], [8.597, 4.931, 5.862], [0.203, 5.495, 12.316], [7.862, 2.289, 9.873], [3.584, 3.239, 11.607], [0.085, 3.268, 6.474], [6.47, 5.978, 16.36], [5.935, 6.519, 10.626], [8.351, 9.051, 7.718], [9.152, 0.88, 8.304], [5.559, 10.349, 7.096], [4.118, 2.048, 12.499], [10.233, 3.505, 10.604], [2.138, 6.81, 7.738], [1.413, 0.369, 10.507], [9.728, 9.445, 10.024], [7.285, 5.34, 13.608], [2.555, 4.252, 12.349], [9.245, 4.48, 8.446], [2.243, 1.184, 8.129], [7.773, 6.522, 7.814], [10.458, 5.117, 10.715], [5.396, 7.83, 11.424], [9.147, 3.828, 6.938], [1.614, 5.299, 5.68], [8.056, 3.934, 13.874], [8.038, 7.598, 5.477], [1.598, 0.23, 5.727], [6.657, 4.666, 9.073], [1.607, 3.85, 6.484], [4.051, 5.562, 8.996], [10.165, 6.702, 6.842], [6.602, 9.758, 5.956], [9.0, 2.527, 11.074], [1.216, 6.734, 6.403], [0.32, 5.513, 16.86], [9.791, 0.431, 18.664], [4.782, 9.524, 9.874], [2.69, 1.112, 6.559], [4.106, 3.628, 16.412], [3.944, 8.3, 10.697], [0.035, 10.298, 11.176], [5.496, 7.626, 12.99], [0.194, 4.162, 15.89], [8.066, 5.465, 8.994], [4.851, 4.123, 11.033], [9.6, 1.09, 11.536], [8.619, 6.443, 6.441], [5.19, 9.317, 8.327], [2.451, 5.576, 8.751], [8.099, 9.102, 6.107], [5.536, 3.97, 22.706], [4.066, 7.47, 24.093], [2.771, 2.223, 24.468], [7.174, 7.099, 18.737], [5.213, 9.22, 24.519], [9.582, 4.0, 18.812], [9.76, 7.451, 18.612], [8.066, 3.972, 22.516], [3.658, 5.229, 16.636], [6.653, 5.72, 22.997], [1.402, 2.223, 22.993], [1.627, 2.188, 20.784], [6.884, 5.703, 20.879], [1.173, 4.334, 14.589], [1.403, 9.222, 22.991], [0.38, 5.606, 19.193], [10.464, 2.22, 24.52], [3.069, 0.499, 20.351], [7.099, 0.913, 18.741], [2.772, 9.225, 24.466], [2.77, 5.726, 24.467], [4.066, 0.47, 24.096], [8.284, 3.956, 20.422], [4.171, 2.216, 20.701], [3.003, 3.976, 20.439], [4.278, 7.188, 18.544], [1.64, 3.978, 18.941], [4.226, 5.802, 20.724], [2.832, 7.102, 17.107], [2.816, 7.472, 22.509], [4.414, 4.062, 18.975], [5.211, 5.719, 24.519], [1.649, 9.232, 20.682], [8.02, 5.723, 24.472], [6.902, 2.288, 20.875], [5.569, 2.326, 19.19], [0.286, 3.973, 22.707], [1.762, 0.591, 18.721], [0.287, 7.472, 22.706], [10.464, 9.222, 24.519], [9.317, 7.472, 24.099], [9.494, 9.197, 20.444], [9.454, 2.195, 20.5], [5.655, 5.687, 19.233], [8.709, 7.619, 15.124], [0.509, 9.254, 18.921], [4.065, 3.969, 24.097], [8.066, 0.472, 22.514], [1.786, 7.125, 18.948], [8.022, 2.224, 24.473], [8.068, 7.471, 22.514], [0.374, 2.281, 18.976], [1.634, 5.645, 20.908], [6.654, 2.222, 22.998], [4.161, 9.214, 20.385], [1.612, 8.793, 17.162], [4.022, 7.756, 15.677], [2.816, 0.472, 22.51], [5.538, 0.472, 22.706], [9.319, 0.47, 24.097], [0.287, 0.472, 22.702], [1.401, 5.723, 22.993], [3.122, 7.478, 20.432], [5.213, 2.221, 24.523], [6.654, 9.221, 22.996], [8.348, 0.457, 20.299], [5.54, 7.471, 22.705], [9.316, 3.971, 24.1], [8.022, 9.224, 24.471], [8.349, 7.516, 20.362], [2.814, 3.972, 22.512], [10.463, 5.722, 24.521], [8.4, 7.246, 12.932], [6.95, 4.023, 18.876], [9.43, 5.757, 20.623], [7.919, 2.523, 16.911], [2.855, 2.65, 16.542], [6.999, 9.225, 20.743], [2.386, 8.715, 13.153], [3.009, 0.459, 16.78], [7.264, 2.736, 14.602], [9.177, 4.362, 15.099], [4.342, 0.735, 18.669], [2.303, 6.552, 13.624], [5.418, 2.792, 17.033], [5.26, 1.715, 14.295], [5.761, 9.297, 18.684], [8.505, 6.557, 16.763], [5.096, 6.108, 14.788], [4.626, 3.859, 14.83]]}, "structure_after_r2SCAN": {"cell_angstrom": [10.5, 10.5, 30.0], "elements": "O O O O O O O O O Si O O Si Si O Si Si Si O O O O O O O Si O O O O O Si O O O O O O O O O O Si Si Si O Si O O O Si O O O Si Si O O Si Si Si O Si O Si Si O O Si O Si Si O Hf O O O O O O O Hf Hf O O O Hf Hf O Hf O O O Hf Hf O Hf O O O Hf O O O O O O Hf O O O O Hf O O Hf O Hf Hf O O O O Hf O Hf O O O O O Hf O Hf Hf O Hf Hf O Hf O Hf O O Pb O O Pb O O Pb Pb O O O O O Pb Pb Ce Ce O", "tags": "100100010010101110101101110110001101111000110010000000101110111110110000222121121221112121122211111112121211212221111122122112111222221221222122111111111111111111", "positions_angstrom": [[2.696, 2.742, 10.253], [7.977, 2.748, 7.104], [0.426, 9.484, 7.686], [-0.241, 2.375, 16.328], [2.584, 2.646, 5.976], [4.185, 0.449, 6.438], [9.515, 9.741, 5.5], [1.3, 5.65, 9.935], [2.039, 4.202, 8.003], [7.746, 1.691, 8.299], [0.29, 9.406, 12.461], [6.371, 1.012, 7.843], [2.512, 1.222, 9.726], [0.568, 9.525, 6.06], [8.325, 3.393, 12.219], [5.335, 5.163, 9.907], [1.361, 4.968, 13.23], [9.56, 9.828, 8.474], [5.921, 9.214, 10.887], [1.297, 8.131, 5.562], [8.956, 5.897, 10.324], [3.915, 0.421, 9.966], [8.597, 4.931, 5.862], [0.156, 5.453, 12.226], [7.814, 2.293, 9.837], [3.525, 3.283, 11.559], [0.085, 3.268, 6.474], [5.816, 5.356, 16.372], [5.891, 6.537, 10.588], [8.351, 9.051, 7.718], [9.152, 0.88, 8.304], [5.559, 10.349, 7.096], [3.938, 2.018, 12.383], [10.217, 3.486, 10.542], [2.138, 6.81, 7.738], [1.352, 0.438, 10.508], [9.731, 9.462, 10.027], [6.927, 5.155, 13.617], [2.654, 4.453, 12.339], [9.245, 4.48, 8.446], [2.243, 1.184, 8.129], [7.773, 6.522, 7.814], [10.42, 5.106, 10.646], [5.175, 7.793, 11.339], [9.147, 3.828, 6.938], [1.614, 5.299, 5.68], [7.772, 3.767, 13.693], [8.038, 7.598, 5.477], [1.598, 0.23, 5.727], [6.657, 4.666, 9.073], [1.607, 3.85, 6.484], [4.051, 5.562, 8.996], [10.165, 6.702, 6.842], [6.602, 9.758, 5.956], [8.964, 2.533, 11.003], [1.216, 6.734, 6.403], [0.262, 5.175, 16.406], [9.293, 0.037, 18.067], [4.671, 9.531, 9.839], [2.69, 1.112, 6.559], [3.72, 3.276, 16.279], [3.808, 8.25, 10.504], [0.0, 10.332, 11.198], [5.164, 7.47, 12.888], [-0.057, 3.782, 15.556], [8.066, 5.465, 8.994], [4.846, 4.113, 11.017], [9.536, 1.118, 11.527], [8.619, 6.443, 6.441], [5.19, 9.317, 8.327], [2.451, 5.576, 8.751], [8.099, 9.102, 6.107], [5.066, 3.564, 22.101], [3.596, 7.064, 23.489], [2.3, 1.818, 23.864], [6.667, 6.752, 18.232], [4.742, 8.814, 23.914], [8.986, 3.842, 18.093], [9.222, 6.98, 18.023], [7.595, 3.566, 21.911], [3.092, 4.878, 16.142], [6.182, 5.314, 22.392], [0.932, 1.817, 22.389], [1.169, 1.728, 20.194], [6.404, 5.299, 20.247], [0.839, 3.745, 14.191], [0.933, 8.816, 22.386], [-0.08, 5.252, 18.683], [9.994, 1.814, 23.915], [2.594, 0.051, 19.785], [6.613, 0.418, 18.179], [2.301, 8.819, 23.861], [2.299, 5.32, 23.863], [3.596, 0.064, 23.491], [7.793, 3.623, 19.824], [3.714, 1.857, 20.082], [2.564, 3.562, 19.834], [3.71, 6.753, 17.99], [1.102, 3.574, 18.456], [3.762, 5.265, 20.036], [2.105, 6.666, 16.444], [2.346, 7.066, 21.904], [3.863, 3.579, 18.07], [4.741, 5.314, 23.914], [1.182, 8.866, 20.083], [7.55, 5.317, 23.868], [6.463, 1.837, 20.286], [5.145, 1.829, 18.622], [-0.184, 3.567, 22.102], [1.27, 0.157, 18.129], [-0.183, 7.066, 22.101], [9.994, 8.816, 23.914], [8.847, 7.066, 23.494], [9.053, 8.786, 19.821], [8.971, 1.878, 19.802], [5.175, 5.284, 18.506], [7.864, 7.452, 15.086], [0.031, 8.845, 18.304], [3.595, 3.563, 23.492], [7.596, 0.066, 21.91], [1.231, 6.875, 18.366], [7.552, 1.818, 23.869], [7.597, 7.065, 21.91], [-0.043, 1.838, 18.42], [1.22, 5.301, 20.306], [6.183, 1.816, 22.394], [3.698, 8.783, 19.83], [0.995, 8.413, 16.426], [3.664, 7.444, 15.402], [2.346, 0.066, 21.905], [5.068, 0.066, 22.102], [8.848, 0.064, 23.493], [-0.183, 0.066, 22.098], [0.931, 5.317, 22.388], [2.667, 7.04, 19.816], [4.742, 1.815, 23.919], [6.184, 8.815, 22.391], [7.876, 0.046, 19.723], [5.07, 7.065, 22.101], [8.846, 3.565, 23.496], [7.551, 8.818, 23.867], [7.872, 7.131, 19.829], [2.343, 3.566, 21.908], [9.993, 5.316, 23.916], [7.83, 7.167, 12.917], [6.416, 3.55, 18.336], [8.986, 5.376, 20.126], [7.648, 1.985, 16.523], [2.431, 2.304, 16.153], [6.551, 8.831, 20.165], [2.136, 8.539, 13.458], [2.539, 0.166, 16.218], [7.028, 2.464, 14.254], [8.892, 4.15, 14.899], [3.84, 0.277, 18.11], [1.803, 6.293, 14.133], [5.037, 2.151, 16.526], [5.053, 1.397, 14.13], [5.214, 8.814, 18.028], [7.918, 6.0, 16.442], [4.625, 5.706, 14.567], [4.356, 3.548, 14.669]]}, "run_times": ["melt and quench of 2 cells with the learned potential PET-MAD, 64 runs (162 atoms): 2,190 to 7,304 s each on 4 vCPUs (AMD EPYC, Intel Xeon).", "r²SCAN relaxation, 128 runs (162 atoms): 320 to 14,587 s each on 16 vCPUs (AMD EPYC, Intel Xeon).", "HSE06 single point, 3 runs (162 atoms): 591 to 923 s each on 16 vCPUs (AMD EPYC)."]}